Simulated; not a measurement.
{"material": "amorphous Ge₃₉As₂₉Te₃₂", "family": "selector and phase-change alloys", "design": {"base": "Ge", "second": "Te", "second_percent": 32, "third": "As", "third_percent": 29, "fourth": null, "fourth_percent": 0}, "nominal_atomic_percent": {"As": 29.0, "Ge": 39.0, "Te": 32.0}, "method": "One cell of this glass, which learned potentials quenched from the melt and DFT then relaxed. One cell's values scatter about the glass's. The melts were cooled under a load, which was chosen to bring six trial glasses near their measured densities. So fast a quench leaves more disorder than a real glass has, and the composition may really crystallise or unmix. VASP then calculated the cells in r²SCAN+rVV10 at one k-point, without spin. A cell counts as relaxed if no force is over 0.15 eV/Å. A learned potential proposes how the ions follow a strain or a field, and directions in which it slides are pinned. That can leave one cell's modulus a fifth too high. The moduli are Voigt's averages, an upper bound. Neighbours are counted within 0.4 Å of the sum of their covalent radii but not across four-membered rings, and their means are over the atoms. The mean bond length averages each kind of bond's median. The formation energy is from the elements' crystals and molecules, whose runs had their own cutoff and k-meshes, with no correction. The electrons' responses are plain r²SCAN's. The spectrum is of independent electrons on a finer mesh, with the empty bands raised by HSE06's shift. Tauc's line is fitted where α is 100,000 to 400,000 per cm. The index is at 1550 nm, from that spectrum alone. The index leaves out the defects' absorption, below the Tauc gap or under 0.25 eV in r²SCAN. A nearly gapless cell's index can be a fifth from the others'.", "check_against_measurements": {"summary": "Against measurements on chalcogenide films and glasses, this method's mean error, and its root-mean-square error in a change, were: density 3% low and 4% (32 cases, and 1 with no value); Young's modulus 14% low and 20% (32 cases); index 7% high and 11% (18 cases); dielectric constant κ 4% high and 24% (8 cases, and 2 with no value); Tauc gap 22% low and 29% (27 cases). Over amorphous materials of all sorts, they were 1% high and 2% for 50 bond lengths, and 1% high and 13% for 53 coordination numbers. Between like materials the Tauc gap did no better than predicting no change. There were too few cases to judge dielectric constant κ. No formation energy or thermal conductivity was compared.", "properties": {"density": {"bar": "met", "least_change_taken_as_resolved": "10%"}, "Young's modulus": {"bar": "missed, with an error in a change of 20%, against a bar of 13% and 44% for predicting no change", "least_change_taken_as_resolved": "22%"}, "refractive index": {"bar": "missed, with an error in a change of 11%, against a bar of 3.5% and 22% for predicting no change", "least_change_taken_as_resolved": "13%"}, "mean bond length": {"bar": "missed, with an error in a change of 2.7% among films, against a bar of 2% and 22% for predicting no change", "least_change_taken_as_resolved": "4%"}, "mean coordination number": {"bar": "missed, with an error in a change of 13% (15% among films), against a bar of 10% and 69% for predicting no change", "least_change_taken_as_resolved": "17%"}}, "failed": {"Tauc gap, between like materials": "an error in a change of 29%, against a bar of 9% and 24% for predicting no change"}}, "atoms_in_the_cell": {"As": 28, "Ge": 38, "Te": 31}, "density_g_per_cm3": 5.32, "youngs_modulus_gpa": 33.086, "mean_coordination": 3.072, "mean_bond_length_angstrom": 2.592, "formation_energy_ev_per_atom": 0.093, "bulk_modulus_gpa": 25.165, "shear_modulus_gpa": 12.915, "failures": [], "structure_from_the_learned_potential": {"cubic_cell_side_angstrom": 14.057, "positions_angstrom": {"As": [[12.331, 2.358, 0.499], [0.81, 7.499, 10.528], [12.261, 11.097, 4.972], [5.033, 9.451, 1.94], [5.23, 2.261, 0.405], [5.079, 9.514, 13.526], [5.444, 12.296, 4.476], [13.948, 0.457, 12.673], [9.928, 1.327, 11.561], [4.502, 9.523, 9.294], [9.557, 11.704, 11.121], [0.258, 7.368, 12.948], [4.114, 5.725, 9.111], [7.702, 10.061, 10.927], [7.638, 2.254, 0.198], [13.49, 2.065, 7.223], [8.109, 13.716, 11.329], [5.553, 13.12, 0.79], [3.326, 11.104, 4.952], [13.053, 0.557, 9.116], [6.446, 11.417, 2.362], [4.804, 11.844, 12.835], [12.57, 9.588, 6.944], [3.13, 6.819, 11.105], [2.416, 11.324, 13.259], [13.071, 4.634, 1.098], [13.796, 5.615, 9.276], [12.812, 4.236, 11.149]], "Ge": [[4.094, 7.744, 7.65], [10.369, 11.835, 8.744], [2.157, 3.564, 6.312], [10.715, 1.61, 2.22], [0.964, 3.87, 2.424], [1.935, 4.676, 8.532], [7.78, 13.869, 13.841], [10.093, 9.768, 7.33], [2.599, 4.596, 12.16], [13.672, 13.053, 4.517], [12.88, 11.593, 8.439], [0.227, 1.527, 1.902], [4.944, 3.406, 2.717], [1.981, 9.793, 8.855], [8.833, 3.358, 2.464], [9.642, 2.576, 5.91], [11.544, 12.112, 12.749], [6.441, 10.444, 5.738], [2.831, 1.173, 5.818], [6.158, 2.766, 6.122], [8.171, 3.054, 11.926], [13.909, 2.073, 10.816], [1.209, 12.698, 11.624], [8.771, 7.798, 10.41], [8.063, 6.085, 4.889], [9.39, 8.032, 3.835], [4.915, 3.916, 12.737], [12.95, 9.943, 2.868], [1.236, 11.931, 7.799], [8.456, 7.747, 1.474], [8.486, 5.622, 11.875], [1.799, 12.968, 5.651], [2.519, 6.765, 4.128], [11.883, 7.837, 12.834], [2.943, 10.63, 2.565], [0.223, 4.924, 13.011], [2.524, 12.763, 1.241], [10.706, 1.36, 9.212]], "Te": [[1.59, 7.952, 6.881], [11.392, 3.54, 7.861], [6.946, 5.738, 2.367], [13.9, 12.765, 1.884], [11.947, 7.642, 3.707], [2.608, 13.31, 9.514], [4.462, 4.702, 5.585], [2.384, 2.695, 10.247], [10.416, 4.643, 4.34], [11.359, 8.044, 10.309], [9.022, 10.542, 4.965], [10.128, 6.099, 13.975], [8.714, 7.57, 7.784], [9.217, 13.901, 7.658], [5.457, 8.05, 5.368], [7.732, 9.705, 13.583], [0.417, 4.911, 4.811], [3.359, 1.21, 3.305], [7.313, 1.703, 3.97], [6.13, 6.23, 12.813], [7.899, 3.814, 7.669], [11.248, 9.911, 0.226], [1.969, 1.511, 13.845], [6.196, 11.219, 8.221], [5.932, 2.657, 10.662], [3.057, 5.292, 1.694], [4.931, 0.84, 7.317], [1.242, 8.607, 2.467], [12.246, 1.238, 4.554], [13.475, 10.855, 10.975], [9.893, 13.26, 1.241]]}}, "structure_relaxed_by_dft": {"cubic_cell_side_angstrom": 14.012, "positions_angstrom": {"As": [[12.244, 2.426, 0.438], [0.691, 7.516, 10.375], [12.252, 11.209, 4.978], [5.024, 9.42, 2.11], [5.216, 2.308, 0.399], [5.065, 9.403, 13.643], [5.445, 12.352, 4.502], [13.843, 0.43, 12.683], [9.854, 1.309, 11.478], [4.587, 9.551, 9.374], [9.559, 11.615, 11.144], [0.11, 7.498, 12.804], [4.115, 5.742, 9.126], [7.733, 9.95, 11.106], [7.647, 2.234, 0.158], [13.449, 1.93, 7.143], [8.065, 13.582, 11.312], [5.507, 13.061, 0.843], [3.409, 11.054, 5.094], [13.009, 0.491, 9.083], [6.433, 11.398, 2.42], [4.751, 11.718, 12.874], [12.702, 9.662, 6.809], [3.024, 6.857, 11.048], [2.368, 11.182, 13.307], [13.011, 4.687, 1.115], [13.698, 5.547, 9.237], [12.709, 4.248, 11.141]], "Ge": [[4.134, 7.807, 7.725], [10.276, 11.669, 8.685], [2.145, 3.54, 6.346], [10.629, 1.66, 2.207], [0.969, 3.878, 2.418], [1.918, 4.659, 8.55], [7.752, 13.774, 13.819], [10.227, 9.634, 7.1], [2.501, 4.656, 12.125], [13.704, 13.08, 4.495], [12.847, 11.567, 8.458], [0.215, 1.548, 1.737], [4.982, 3.448, 2.674], [2.065, 9.82, 9.024], [8.88, 3.672, 2.278], [9.586, 2.603, 5.858], [11.508, 12.033, 12.808], [6.557, 10.572, 5.846], [2.848, 1.181, 5.764], [6.143, 2.778, 6.082], [8.066, 3.01, 11.812], [13.746, 2.048, 10.815], [1.16, 12.583, 11.68], [8.382, 7.512, 9.898], [7.929, 6.098, 4.893], [9.35, 7.99, 3.778], [4.833, 3.944, 12.686], [12.874, 10.007, 2.865], [1.282, 11.896, 7.883], [8.551, 7.593, 1.334], [8.455, 5.52, 11.668], [1.824, 12.938, 5.708], [2.456, 6.755, 4.22], [11.656, 7.771, 12.59], [2.912, 10.584, 2.698], [0.159, 5.055, 12.98], [2.548, 12.696, 1.309], [10.626, 1.252, 9.116]], "Te": [[1.639, 7.985, 6.922], [11.395, 3.439, 7.86], [6.765, 5.875, 2.273], [13.84, 12.758, 1.841], [11.932, 7.638, 3.659], [2.673, 13.227, 9.636], [4.44, 4.756, 5.617], [2.274, 2.68, 10.28], [10.317, 4.748, 4.411], [11.06, 7.826, 10.027], [9.065, 10.581, 4.822], [10.096, 5.874, 13.84], [9.523, 7.152, 7.199], [9.135, 13.75, 7.539], [5.597, 8.158, 5.548], [7.734, 9.741, 13.72], [0.386, 4.889, 4.842], [3.373, 1.264, 3.256], [7.373, 1.899, 3.846], [6.073, 6.223, 12.563], [7.897, 3.728, 7.718], [11.172, 9.77, 0.218], [2.01, 1.428, 13.745], [6.334, 11.258, 8.371], [5.776, 2.552, 10.643], [3.049, 5.337, 1.731], [4.934, 0.777, 7.26], [1.18, 8.581, 2.537], [12.01, 1.119, 4.504], [13.374, 10.773, 10.975], [9.888, 13.218, 1.278]]}}, "run_times": ["melt and quench on a learned NEP in LAMMPS, and an anneal on PET-MAD-S 1.6, 6 runs (97 to 103 atoms): 856 to 1,201 s each on 4 vCPUs (AMD EPYC).", "r²SCAN+rVV10 relaxation in VASP, 6 runs (97 to 103 atoms): 456 to 2,819 s each on 16 vCPUs (AMD EPYC, Intel Xeon).", "r²SCAN response to a field in VASP, 3 runs (97 to 103 atoms): 2,235 to 6,406 s each on 16 vCPUs (AMD EPYC, Intel Xeon).", "r²SCAN+rVV10 elastic constants in VASP, 6 runs (97 to 103 atoms): 969 to 1,915 s each on 16 vCPUs (AMD EPYC, Intel Xeon).", "HSE06 levels in VASP, 4 runs (97 to 103 atoms): 169 to 227 s each on 16 vCPUs (AMD EPYC, Intel Xeon).", "r²SCAN optical spectrum in VASP, 4 runs (97 to 103 atoms): 448 to 706 s each on 16 vCPUs (AMD EPYC, Intel Xeon).", "r²SCAN+rVV10 force constants in VASP, 2 runs (103 atoms): 400 to 671 s each on 16 vCPUs (AMD EPYC, Intel Xeon).", "r²SCAN response to a field in VASP, with no result: 7,959 s on 16 vCPUs (AMD EPYC)."]}